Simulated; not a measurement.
{"formula": "CdAs2", "space_group": "I4_122", "property": "quasiparticle band gap", "method": {"name": "G₀W₀ from r²SCAN, without phonons or spin–orbit coupling, but for the values that name the coupling", "program": "dft", "known_error": "In our tests on 44 semiconductors without heavy atoms, none an oxide, G₀W₀ from r²SCAN missed the measured band gap by 0.15 eV on average, and was more often too wide."}, "notes": ["For the gap with spin–orbit coupling, each band edge is moved as the coupling moves it in r²SCAN.", "The DFT code gives the quasiparticle levels, and our own scripts extrapolate them in plane waves and k-points and interpolate them onto a denser mesh of k-points.", "Coordinates of k are in the reciprocal axes of the conventional cell."], "structure": {"cell": {"a": 7.98, "c": 4.693}, "sites": [["Cd", "4a", 0, 0, 0], ["As", "8f", 0.4397, 0.25, 0.125]], "relaxed_in": "r²SCAN+rVV10", "starting_structure": "a calculated one from the Materials Project"}, "values": {"band_gap_eV": 0.94, "gap_type": "indirect", "valence_top_at": "zone-boundary point k = (1, 0, 0)", "conduction_bottom_at": "Γ", "least_direct_gap_eV": 1.53, "least_direct_gap_at": "zone-boundary point k = (1, 0, 0)", "numerical_error_eV": 0.07, "quasiparticle_weight_at_valence_top": 0.77, "quasiparticle_weight_at_conduction_bottom": 0.79, "gap_between_the_same_states_in_r²SCAN_eV": 0.63, "gap_between_the_same_states_with_bare_exchange_eV": 5.3, "band_gap_with_spin_orbit_eV": 0.93, "least_direct_gap_with_spin_orbit_eV": 1.52}, "measured": ["The measured band gap is 0.995 eV, an indirect gap, for light polarised along c, at 300 K, by optical absorption, on a single crystal, taken here to be of the form with space group I4_122 (quoted by Basalaev et al., 2017).", "A measured gap includes the effects of vibrations and of spin–orbit coupling, which usually narrow it, and an optical one is lower again by the exciton's binding. Where the gap is indirect, a value that isn't said to be direct or indirect may be the lowest direct gap.", "Measured: band gap 1.0 eV (298 K).", "Measured: band gap 1.0 eV (tetragonal)."], "ground_state": {"method": "r²SCAN+rVV10", "program": "dft", "energy_above_hull_meV_per_atom": 0, "band_gap_eV": 0.62, "magnetic_order": "none"}, "notes_on_the_results": {"notes": ["G₀W₀ starts from r²SCAN without rVV10, whose gap on this structure is 0.63 eV.", "On 90 k-points, with the screening and the empty bands cut off at 100 eV, G₀W₀'s gap is an unconverged 0.88 eV. Extrapolating the mesh, from 24 and 90 points, changes that by +0.03 eV. Extrapolating the basis, by runs with harder PAW files and cutoffs of up to 260 eV on a coarser mesh, and by a remainder that is fitted to higher cutoffs in small cells, changes it by +0.02 eV. The numerical error is about ±0.07 eV, mostly from the basis.", "G₀W₀ was first run on another pair of k-meshes, to place the band edges. The final two were chosen to include the k-points of those edges and of the ground state's least direct gap, where symmetry fixes them. The times include the first pair.", "Spin–orbit coupling changes r²SCAN's gap by under 0.02 eV."]}, "run_times": {"this_property": ["G₀W₀@r²SCAN quasiparticle energies with their ground state, 5 runs (6 atoms): from 10 s (3 k-points, 389 bands, 100 eV screening cutoff) to 3.0 min (3 k-points, 1,472 bands, 260 eV screening cutoff) on 4 vCPUs (AMD EPYC), summing to 6.4 min.", "G₀W₀@r²SCAN quasiparticle energies with their ground state (6 atoms, 81 k-points, 389 bands, 100 eV screening cutoff): 3.6 min on 16 vCPUs (AMD EPYC).", "r²SCAN+rVV10 single point with band energies, 2 runs (6 atoms, 160 k-points): 10 s (bands at 20 k-points) and 10 s (bands at 2 k-points) on 4 vCPUs (AMD EPYC).", "G₀W₀@r²SCAN quasiparticle energies with their ground state, 2 runs (6 atoms, 389 bands, 100 eV screening cutoff): 37 s (24 k-points) and 93 s (90 k-points) on 4 vCPUs (Intel Xeon).", "r²SCAN+rVV10 single point with band energies (6 atoms, 160 k-points, bands at 11 k-points): 11 s on 4 vCPUs (Intel Xeon).", "r²SCAN single point, 2 runs (6 atoms): 3 s (81 k-points) and 7 s (256 k-points) on 4 vCPUs (AMD EPYC).", "r²SCAN single point with band energies, 3 runs (6 atoms, 160 k-points): from 6 s (bands at 6 k-points) to 12 s (bands at 84 k-points) on 4 vCPUs (AMD EPYC), summing to 24 s.", "r²SCAN+SOC single point with band energies (6 atoms, 96 k-points, with a search for the band edges): 51 s on 16 vCPUs (Intel Xeon).", "Together these used 1.8 vCPU-hours."]}}